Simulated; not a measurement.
{"formula": "MgAlB4", "space_group": "P6/mmm", "property": "relaxed structure and formation energy", "method": {"name": "r²SCAN", "program": "dft", "known_error": "On alloys and other crystals with few anions or none in our tests, it missed measured formation enthalpies by 0.05 eV per atom and volumes by 1.5% on average. Its competing phases and elements may have used any of our builds. Put on one zero, their energies agreed within 0.13 meV per atom in nine of ten, but about one magnetic run in fifty ended in another state."}, "notes": ["A learned potential took the relaxation's first steps, and DFT finished it. No distortion of lower symmetry was looked for, except any that an order of spins or orbitals brings, so the crystal may be unstable against one.", "The hull is built from a list of measured and predicted phases of these elements, in the same method. Most of those were relaxed by a learned potential and then loosely by DFT, which in a few left the potential's cell as it was.", "The states at the Fermi level are averaged over about 0.1 eV.", "The formation energy is relative to hcp Mg, fcc Al and α-rhombohedral B.", "Our list of phases has no other structure of this formula, so none was compared.", "The relaxed crystal is itself among the listed phases, one from the Materials Project."], "structure": {"cell": {"a": 3.031, "c": 6.715}, "sites": [["Mg", "1a", 0, 0, 0], ["Al", "1b", 0, 0, 0.5], ["B", "4h", "1/3", "2/3", 0.2661]], "relaxed_in": "r²SCAN", "before_relaxation": {"source": "a calculated one from the Materials Project", "space_group": "P6/mmm", "cell": {"a": 3.027, "c": 6.722}, "sites": [["Mg", "1a", 0, 0, 0], ["Al", "1b", 0, 0, 0.5], ["B", "4h", "1/3", "2/3", 0.2663]]}}, "values": {"formation_energy_eV_per_atom": -0.182, "energy_above_hull_meV_per_atom": 0, "cohesive_energy_eV_per_atom": 5.19, "band_gap_eV": 0.0, "states_at_fermi_level_per_eV_per_atom": 0.11, "unenhanced_sommerfeld_coefficient_mJ_per_K2_per_mol_of_atoms": 0.25, "density_g_per_cm3": 2.94, "volume_Å3_per_atom": 8.9, "magnetic_order": "none", "dimensions_of_bonding": 3, "is_polar": false, "nearest_neighbours_Å": {"B–B": 1.75, "Al–B": 2.35, "Mg–B": 2.5}, "neighbours": {"Mg": "12 B at 2.50 Å and 6 Mg at 3.03 Å", "Al": "12 B at 2.35 Å", "B": "3 B at 1.75 Å, 3 Al at 2.35 Å and 3 Mg at 2.50 Å"}, "shortest_distances_of_other_pairs_Å": {"Al–Al": 3.03, "Mg–Al": 3.36}, "lowest_mixture_of_other_formulas": [{"formula": "MgAl2B6", "space_group": "P6/mmm", "share_of_atoms": 0.643, "formation_energy_eV_per_atom": -0.137, "structure_is_from": "Alexandria"}, {"formula": "Mg4AlB10", "space_group": "P6/mmm", "share_of_atoms": 0.357, "formation_energy_eV_per_atom": -0.182, "structure_is_from": "the Materials Project"}], "energy_above_that_mixture_meV_per_atom": -29}, "measured": ["Measured on MgAlB4 (phase not stated): band gap 0 eV (a metal, no gap)."], "notes_on_the_results": {"notes": ["No moments survive from a start with parallel spins."]}, "run_times": {"relaxation_and_ground_state": ["The learned potential PET-MAD, first guess at the structure, which DFT may not use (6 atoms): 8 s on 4 vCPUs (Intel Xeon).", "r²SCAN single point, 4 runs (6 atoms): from 4 s (2,048 k-points) to 5 s (864 k-points, spin-polarised, light settings) on 4 vCPUs, summing to 18 s.", "r²SCAN relaxation, 2 runs (6 atoms): 6 s (864 k-points, 7 steps) and 11 s (2,048 k-points, 5 steps) on 4 vCPUs.", "r²SCAN single point with band energies (6 atoms, 1,014 k-points, bands at 320 k-points): 6 s on 4 vCPUs (Intel Xeon 6975P-C).", "Together these used 3.3 vCPU-minutes."]}}